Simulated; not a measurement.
{"formula": "Ba6PdCu", "space_group": "P-31c", "property": "surface energy and work function", "of": {"face": "(1 0 -1 1)", "termination": "half a plane of Pd, with Ba at 0.30 Å and Ba at 0.81 Å beneath it as cut"}, "method": {"name": "r²SCAN on a slab", "program": "dft"}, "notes": ["The cut leaves half of one plane on each side, and a face that ends in a whole plane can have very different values.", "The cut breaks 2.3 Ba–Pd (3.19 Å) and 1.5 Ba–Cu (3.27 Å) bonds per nm², for the two new faces together.", "The slab is bare and stoichiometric. A learned potential (PET-OMat) chose its cut and starting positions, from which r²SCAN relaxed it.", "The remaining notes are on the crystal's structure and ground state.", "r²SCAN can give a metal moments that are too large, or that the real one lacks, and can choose the wrong order."], "caution": "Some of these results are doubtful; see the notes after them.", "values": {"surface_energy_J_per_m2": null, "work_function_eV": null}, "structure": {"cell": {"a": 7.938, "c": 15.184}, "sites": [["Ba", "12i", 0.0058, 0.3288, 0.123], ["Pd", "2b", 0, 0, 0], ["Cu", "2c", "1/3", "2/3", 0.25]], "relaxed_in": "r²SCAN", "starting_structure": "a calculated one from the Alexandria database", "slab": {"atoms": 64, "thickness_A": 12.5, "surface_cell": {"a": 15.88, "b": 17.13, "gamma": 76.6}}}, "ground_state": {"method": "r²SCAN", "program": "dft", "energy_above_hull_meV_per_atom": 30, "magnetic_order": "ferromagnetic", "kind_of_order_is_decided_in_this_method": false}, "notes_on_the_results": {"notes": ["More than 3.5 Å below the face, neighbouring atoms move 1.0 Å against each other as the slab relaxes, so it may no longer be a piece of this crystal. So its figures are unreliable, and none is given as a value.", "The remaining notes are on the crystal's structure and ground state.", "The magnetic order is undecided, since no order with opposed spins was tried."], "on_the_method": {"known_error": "None applies, since it gives no value."}}, "run_times": {"this_property": ["The learned potential PET-OMat, first guess at the structure, which DFT may not use (16 atoms): 8 s on 4 vCPUs (AMD EPYC).", "The learned potential PET-OMat, screening and relaxations of candidate slabs, 3 runs (at most 96 atoms): from 29 s (1 face) to 5.2 min (14 faces) on 16 vCPUs, summing to 7.6 min.", "r²SCAN relaxation in a fixed cell, 6 runs (spin-polarised, cell with vacuum): from 2.4 min (16 atoms, 25 k-points, 4 steps) to 72 min (32 atoms, 15 k-points, 6 steps) on 16 vCPUs, summing to 2.2 h.", "r²SCAN relaxation in a fixed cell (64 atoms, 9 k-points, spin-polarised, cell with vacuum, 20 steps): 2.7 h on 32 vCPUs (Intel Xeon).", "r²SCAN single point, 12 runs (spin-polarised): from 71 s (16 atoms, 49 k-points, cell with vacuum) to 2.6 h (64 atoms, 16 k-points, cell with vacuum) on 16 vCPUs, summing to 5.8 h.", "Together these used 218 vCPU-hours.", "These runs were for 7 cuts of its faces together."]}}